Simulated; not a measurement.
{"formula": "MgIn2Sn", "space_group": "P4mm", "property": "plasma frequency and Fermi velocity", "method": {"name": "r²SCAN", "program": "The DFT code and BoltzTraP2 26.3.1", "known_error": "In our tests on 28 metals, its plasma frequencies missed the measured ones by 13% in the median and were mostly too high, most of all in the magnets Fe and FeSn, at 1.7 and 2.6 times the measured."}, "notes": ["BoltzTraP2 interpolated the bands from 1245 irreducible k-points. The sums over the Fermi surface are at 300 K, without spin–orbit coupling. The plasma frequency is Drude's, unscreened. All electrons are taken to have one mean free path λ, which isn't calculated. Correlations that make electrons heavier are left out.", "The remaining notes are on the crystal's structure and ground state.", "r²SCAN puts grey tin, the reference for Sn, about 0.1 eV per atom too far below white tin, the metal (against the real difference in Mehl et al., arXiv:2010.07168). So a metal's formation energy can be about 0.1 eV too high for each Sn atom, as our fit to measured intermetallics also finds, with a wide scatter. That changes its energy above the hull only where elemental Sn is a competing phase."], "structure": {"cell": {"a": 3.281, "c": 9.302}, "sites": [["Mg", "1a", 0, 0, 0], ["In", "1a", 0, 0, 0.5047], ["In", "1b", 0.5, 0.5, 0.7701], ["Sn", "1b", 0.5, 0.5, 0.2285]], "relaxed_in": "r²SCAN", "starting_structure": "a calculated one from the Alexandria database"}, "values": {"plasma_frequency_eV": 8.26, "rms_fermi_velocity_1e5_m_per_s": 12.4, "resistivity_times_mean_free_path_1e-16_ohm_m2": 9.55, "lowest_plasma_frequency_eV": 7.84, "highest_plasma_frequency_eV": 8.45, "resistivity_times_mean_free_path_along_best_axis_1e-16_ohm_m2": 9.17, "resistivity_times_mean_free_path_along_worst_axis_1e-16_ohm_m2": 10.4}, "ground_state": {"method": "r²SCAN", "program": "dft", "energy_above_hull_meV_per_atom": 90, "magnetic_order": "none"}, "notes_on_the_results": {"notes": ["The plasma frequency is 8.45 eV in the ab plane and 7.84 along c, with a root mean square of 8.26. On their own k-mesh, these sums have 0.42 states per eV and atom at the Fermi level.", "The resistivity times λ is 9.17 × 10⁻¹⁶ Ω m² in the ab plane and 10.4 along c, with a harmonic mean of 9.55."]}, "run_times": {"this_property": ["r²SCAN single point with band energies, 6 runs (4 atoms, 432 k-points): from 11 s (bands at 84 k-points) to 23 s (bands at 320 k-points) on 4 vCPUs (AMD EPYC), summing to 1.8 min.", "r²SCAN single point with band energies (4 atoms, 432 k-points, bands at 1,245 k-points): 11 s on 16 vCPUs (AMD EPYC).", "BoltzTraP2, band interpolation and Boltzmann transport, 4 runs (4 atoms, 5 bands): from 11 s (480 irreducible k-points) to 23 s (1,245 irreducible k-points) on 4 vCPUs (AMD EPYC), summing to 59 s.", "Together these used 14 vCPU-minutes."]}}